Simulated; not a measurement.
{"formula": "La2Y3Mg2", "space_group": "Cmmm", "property": "magnetic ground state among collinear orders", "method": {"name": "r²SCAN", "program": "dft", "known_error": "On metals with no moment on V to Ni or in an f shell in our tests, it told rightly whether a magnet has a net moment or is an antiferromagnet in 4 of 7, gave moments to 7 of 18 that have no magnetic order, and made weak magnets' moments several times too large. Its competing phases and elements may have used any of our builds. Put on one zero, their energies agreed within 0.13 meV per atom in nine of ten, but about one magnetic run in fifty ended in another state."}, "notes": ["The moments are spins alone, and a site's is that within a sphere whose radius is about 0.4 of its atom's shortest bond.", "A label such as Y2 counts that element's sites, in the structure's order.", "r²SCAN can give a metal moments that are too large, or that the real one lacks, and can choose the wrong order."], "caution": "Some of these results are doubtful; see the notes after them.", "values": {"magnetic_order": "antiferromagnetic", "kind_of_order_is_decided_in_this_method": true, "net_moment_μB_per_formula_unit": 0.0, "site_moments_μB": {"La": [0.03, -0.03], "Y2": [0.28, -0.28], "Mg": [0.03, -0.03]}, "list_of_orders": [{"order": "the ground state's order (spins opposed in all of the Y2–Y2 pairs at 4.80 Å and all at 10.56 Å)", "energy_meV_per_magnetic_atom": -25}, {"order": "parallel spins (0.2 to 0.5 μB on Y)", "energy_meV_per_magnetic_atom": 0}, {"order": "spins opposed in none of the Y1–Y1 pairs at 3.80 Å, none of the Y2–Y2 pairs at 4.80 Å and all at 10.56 Å (0.2 to 0.5 μB on Y)", "energy_meV_per_magnetic_atom": 2.0}]}, "structure": {"cell": {"a": 3.846, "b": 30.233, "c": 3.81}, "sites": [["La", "4i", 0, 0.2069, 0], ["Y", "2c", 0.5, 0, 0.5], ["Y", "4i", 0, 0.0767, 0], ["Mg", "4j", 0, 0.3633, 0.5]], "relaxed_in": "r²SCAN", "starting_structure": "a calculated one from the Alexandria database"}, "ground_state": {"method": "r²SCAN", "program": "dft", "energy_above_hull_meV_per_atom": 64}, "notes_on_the_results": {"notes": ["By their coarse meshes of k-points, the list's energies can be several meV off.", "Spins are parallel out to 3.85 Å, and opposed in all of the Y2–Y2 pairs at 4.64 Å and in none at 5.41 Å. The spins form alternating (010) layers, 4.6 to 10.5 Å apart.", "This is the lowest state found from 15 collinear starts. The list's distances and energies, per magnetic atom, are from rougher runs with fewer k-points, on the structure relaxed from parallel spins. With the two compared states relaxed and with the full k-points, this state lies 32 meV per magnetic atom below parallel spins. The list leaves out further states, from +19.1 up. The atoms that count as magnetic here are 2/3 of the Y."]}}